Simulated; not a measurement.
{"property": "adsorption energy", "adsorbate": "NH3", "adsorbate_name": "ammonia", "adsorbate_formula": "H3N", "surface": "bare TiC(100)", "series": ["Adsorption of the hydrides of C, N, O and F on bare TiC(100), changing the element", "Adsorption of NHx on bare TiC(100), changing the number of H", "Adsorption of NH3 on the bare (100) faces of cubic nitrides and carbides, changing the compound"], "definition": "The energy of the slab with one adsorbate, less those of the relaxed clean slab and the free adsorbate, so that a negative one means binding. It has no zero-point, thermal or spin–orbit term.", "method": "Plane-wave PAW DFT, with a dipole correction and Gaussian smearing of 0.2 eV, extrapolated to none. r²SCAN+rVV10 relaxed the slabs at a cutoff of 570 eV with a shifted 2×2 mesh, and their energies are single points with a Γ-centred 3×3 mesh. rev-vdW-DF2, vdW-DF2 and RPBE each relaxed the lowest structure and its references again, with no search of its own (so a looser form may be lower in it) and with the slab scaled to its own lattice, at 510 eV (570 for vdW-DF2). The free adsorbate is in a box, at Γ with 0.01 eV of smearing. The DFT code's cutoffs are the middle of a smooth edge, and its single points have its search for lower electronic states. The slab's runs have no spin.", "slab": "The slab was cut from the bulk crystal, with 4 atomic layers. The lowest 2 are held at the bulk's places. Its cell has 52 Ti and 52 C, and one adsorbate on one side, which is 0.82 per nm².", "search": "The learned potential PET-MAD with D3 and another learned potential proposed poses from 208 starts and 48 further moves. DFT took a few steps in 4 trials, and went on to relax 1. The search was for the whole molecule, and didn't look for its reactions, whose products may lie much lower. Starts were put in contact, so a barrier may lie between the gas and a structure here.", "known_errors": "Against 5 measured energies of small molecules on RuO₂, IrO₂ and TiN, r²SCAN+rVV10 failed our check. It missed them by 0.47 eV on average (41% of their mean), mostly binding too strongly. The other methods' errors in the energies were 31% in rev-vdW-DF2, 17% in vdW-DF2 and 36% in RPBE. Against the RPA on its own structures, on Cu, Ru, Mo and TiN, r²SCAN+rVV10 bound molecules more strongly by 0.42 eV on average (44%, in 38 cases), and atoms and radicals by 0.45 eV (12%, in 17). rev-vdW-DF2 did so by 21% and 13%. In 70 random cases, two searches that were at least as thorough as this one differed by over 0.05 eV in five (by up to 1.2 eV, or about 50%), and in a sixth only one of them found a minimum with the molecule whole. So a lower structure is missed in a few per cent or more. In 25 cases, 1.3 to 2 times the area moved the energy by 0.02 eV on average (1%), and 0.19 at most. On ten metallic faces two more held layers moved CO's and O's energies by 0.06 eV on average (2%), and by 0.13 at most.", "adsorption_energy_eV": {"r²SCAN+rVV10": -0.96, "rev-vdW-DF2": -0.88, "vdW-DF2": -0.78, "RPBE": -0.45}, "agreement": "The 4 functionals agree on the sign. They span 0.51 eV, or 53% of r²SCAN+rVV10's value.", "log10_of_the_desorption_rate_per_s": {"about": "Only an estimate, which takes the binding energy for the barrier. Its prefactor of 1e15 per second is assumed, and could be off by two or three powers of ten. Each 0.1 eV of error in the energy is about another, and r²SCAN+rVV10 mostly binds too strongly, so the true rate is probably higher, and may lie outside the range. A reaction may come first.", "150 °C": {"r²SCAN+rVV10": 4, "range_over_the_functionals": [4, 10]}, "300 °C": {"r²SCAN+rVV10": 7, "range_over_the_functionals": [7, 11]}}, "in_r²SCAN+rVV10": {"geometry": {"about": "A bond here is a distance within 0.4 Å of the sum of two covalent radii, or 0.3 Å with H.", "binding": "Its N is bonded to 1 Ti of the surface.", "bonds_to_the_surface": {"adsorbate N (which had bonds to 3 H) to surface Ti (which had 5 C among its neighbours)": {"ang": [2.29], "bond_index_ICOBI": [0.32]}}, "height_of_its_lowest_N_over_the_outermost_C_and_Ti_ang": 2.34, "its_most_changed_bonds_free_and_adsorbed_ang": {"N–H": [[1.013, 1.014], [1.013, 1.013], [1.013, 1.013]]}, "angles_free_and_adsorbed_deg": {"at its bonded N": [[106.4, 106.5, 106.5], [108.2, 108.3, 108.5]]}, "largest_move_in_the_slab_but_for_H_ang": {"Ti": 0.11}, "shortest_distance_to_its_periodic_images_ang": 9.41}, "parts_of_the_energy_eV": {"straining_the_slab": 0.09, "straining_the_adsorbate": 0.01, "joining_the_two_in_those_shapes": -1.06}, "rVV10's_term_within_the_whole_eV": -0.15, "bader_charges_e": {"net_on_the_adsorbate's_atoms": 0.05, "at_its_closest_bonds_before_and_after": {"adsorbate N (which had bonds to 3 H)": [-1.05, -1.13], "surface Ti (which had 5 C among its neighbours)": [1.78, 1.85]}}, "dipole_of_the_free_adsorbate_debye": 1.5, "work_function_clean_and_covered_eV": [4.51, 3.85], "d_band_centre_of_the_clean_site_from_the_fermi_level_eV": {"Ti": 1.78}, "vibrations": {"about": "Harmonic and unscaled. The slab is fixed but for atoms bonded to the adsorbate (unless 6.5 or more times as heavy as their partner), so some modes are partly the slab's. The zero-point change is with all of it fixed. The adsorbed list has only modes with over 12% of their kinetic energy on the adsorbate. Modes against the surface are rough, and those under 100 cm⁻¹ aren't listed.", "free_per_cm": [3594, 3594, 3467, 1668, 1667, 1039], "adsorbed_per_cm": [3586, 3579, 3450, 1651, 1632, 1137, 513, 507, 351, 226, 123, 119], "change_of_zero_point_energy_on_adsorption_eV": 0.1}, "structure": {"about": "In Å, from the slab's nearest atom, with z along the outward normal.", "cell_ang": [[11.016, 0.0, 0.0], [0.0, 11.016, 0.0], [0.0, 0.0, 24.0]], "adsorbate": ["N 0.03 -0.01 2.29", "H -0.66 0.62 2.68", "H -0.14 -0.94 2.65", "H 0.95 0.29 2.61"], "nearest_atoms_of_the_slab": ["Ti 0.00 0.00 0.00", "C 2.14 0.43 0.00", "C 0.43 -2.13 0.01", "C -0.42 2.13 0.01", "C -2.13 -0.43 0.01", "Ti -2.55 1.70 -0.12", "Ti -1.70 -2.55 -0.12", "Ti 1.70 2.55 -0.12", "Ti 2.55 -1.70 -0.12", "Ti 4.24 0.85 -0.11"]}}, "as_the_other_functionals_relaxed_it": {"rev-vdW-DF2": {"lattice_longer_by_percent": 0.0, "bond_from_its_N_to_Ti_ang": 2.3}, "vdW-DF2": {"lattice_longer_by_percent": 2.0, "bond_from_its_N_to_Ti_ang": 2.36}, "RPBE": {"lattice_longer_by_percent": 0.9, "bond_from_its_N_to_Ti_ang": 2.38}}, "orbital_levels_from_the_vacuum_eV": {"about": "An empty level within 1.2 eV of the vacuum is left out.", "r²SCAN+rVV10": {"free_adsorbate": {"highest_filled": -6.49}}}, "runs_below": "They are those on the slab with its adsorbate, and any that ran out of memory. The references' had like inputs, and are left out with their warnings. The first steps were stopped after six on purpose, which the DFT code can call a failure.", "run_times": ["relaxations with a learned potential, and not DFT (108 atoms): 12 s on one shared H100.", "search for poses with the learned potential PET-MAD-S 1.6.0 and D3 (108 atoms): 943 s on 16 vCPUs (AMD EPYC).", "r²SCAN+rVV10 first steps from several poses in the DFT code (108 atoms): 882 s on 8 vCPUs (AMD EPYC).", "r²SCAN+rVV10 relaxation (108 atoms): 91 s on 8 vCPUs (AMD EPYC).", "r²SCAN+rVV10 forces at displaced structures, for vibrations, in the DFT code (108 atoms): 1,681 s on 8 vCPUs (AMD EPYC).", "run in the DFT code that needed more memory, 2 runs: 390 to 499 s each on 8 vCPUs (AMD EPYC).", "r²SCAN+rVV10 single point (108 atoms): 522 s on 16 vCPUs (Intel Xeon).", "rev-vdW-DF2 relaxation (108 atoms): 218 s on 8 vCPUs (Intel Xeon).", "rev-vdW-DF2 single point (108 atoms): 121 s on 8 vCPUs (AMD EPYC).", "vdW-DF2 relaxation (108 atoms): 568 s on 8 vCPUs (AMD EPYC).", "vdW-DF2 single point (108 atoms): 167 s on 8 vCPUs (AMD EPYC).", "RPBE relaxation (108 atoms): 412 s on 8 vCPUs (AMD EPYC).", "RPBE single point (108 atoms): 111 s on 8 vCPUs (AMD EPYC)."]}